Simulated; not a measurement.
{"formula": "Ti2InC", "space_group": "P6_3/mmc", "property": "the optical frequencies, with the atoms that move in each", "method": {"name": "lattice dynamics at Γ, starting from the crystal as relaxed in HSE06+D3", "program": "our DFT code", "run_in": "HSE06+D3", "as_run": ["Our DFT code calculated the vibrations at Γ from displacements in HSE06+D3, for the relaxed crystal. No second code here has checked a metal's vibrations in a hybrid."], "in_general": "The harmonic frequencies at the zone centre of the primitive cell are calculated in the ground state's own method and magnetic order, for a metal or an insulator. They leave out the longitudinal shift, anharmonicity and the rest of the zone, so they can't show that a crystal is stable. Against 15 or more crystals' measurements, r²SCAN's and HSE06's highest frequency was typically 2 or 3% off, more if soft. Our DFT code gives the force constants, or VASP the forces on displaced atoms, from which our own scripts take them. The scripts impose the crystal's symmetry and the acoustic sum rule, and find the modes."}, "notes": ["Our DFT code calculated the vibrations at Γ from displacements in HSE06+D3, for the relaxed crystal. No second code here has checked a metal's vibrations in a hybrid."], "values": {"lowest_optical_vibration_at_Γ_in_cm⁻¹": 75, "highest_vibration_at_Γ_without_the_longitudinal_shift_in_cm⁻¹": 687}, "structure": {"cell": {"a": 3.069, "c": 13.869}, "sites": [["Ti", "4f", "1/3", "2/3", 0.5792], ["In", "2c", "1/3", "2/3", 0.25], ["C", "2a", 0, 0, 0]], "relaxed_in": "HSE06+D3", "starting_structure": "a calculated one from the Materials Project"}, "notes_on_the_results": {"notes": ["Optical vibrations at Γ in cm⁻¹, each with the element that has the largest share of its kinetic energy: 75 (×2, 99% In), 96 (×2, 89% Ti), 111 (×2, 48% In), 142 (97% In), 162 (89% Ti), 221 (48% In), 285 (×2, 99% Ti), 289 (×2, 100% Ti), 403 (100% Ti), 416 (97% Ti), 633 (89% C), 643 (89% C), 685 (×2, 89% C), 687 (×2, 89% C).", "Each element's frequency in cm⁻¹, if one of its atoms moved in every primitive cell, all in step, with the other atoms held, as a root mean square over sites and directions: Ti 292, In 109 and C 635. That leaves out the forces between an atom and its own copies, the nearest 3.1 Å away, so an atom that moved alone could be far faster. The root mean square of all the frequencies at Γ, with the three acoustic ones as zero, is 383 cm⁻¹."]}, "run_times": {"this_calculation": ["Our DFT code, HSE06+D3 finite-difference Γ-point phonons with their ground state (8 atoms, 1,024 k-points): 53 min on 32 vCPUs (Intel Xeon).", "Our DFT code, r²SCAN+rVV10 single point with band energies (8 atoms, 507 k-points, bands at 164 k-points): 5 s on 16 vCPUs (AMD EPYC).", "Together these used 28 vCPU-hours."]}}